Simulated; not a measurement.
{"formula": "SrAuZnSn2", "space_group": "I-4m2", "property": "Mössbauer parameters", "of": {"nucleus": "197Au"}, "method": {"name": "r²SCAN", "program": "dft", "known_error": "Those of linear gold(I) were 11 to 38% too small, and those of square-planar gold(III) up to 1.9 mm/s off, most of all where the measured one is near zero."}, "notes": ["Spin–orbit coupling is left out, which can move the gradients at and beside Au and Sn. In our tests it moved some heavy elements' by next to nothing, and Bi's in Bi₂Se₃ by over half.", "The remaining notes are on the crystal's structure and ground state.", "r²SCAN puts grey tin, the reference for Sn, about 0.1 eV per atom too far below white tin, the metal (against the real difference in Mehl et al., arXiv:2010.07168). So a metal's formation energy can be about 0.1 eV too high for each Sn atom, as our fit to measured intermetallics also finds, with a wide scatter. That changes its energy above the hull only where elemental Sn is a competing phase."], "structure": {"cell": {"a": 4.637, "c": 11.598}, "sites": [["Sr", "2a", 0, 0, 0], ["Au", "2c", 0, 0.5, 0.25], ["Zn", "2d", 0, 0.5, 0.75], ["Sn", "4e", 0, 0, 0.3771]], "relaxed_in": "r²SCAN", "starting_structure": "a calculated one from the Alexandria database"}, "values": {"sites": {"Au": {"isomer_shift_mm_per_s": null, "quadrupole_splitting_mm_per_s": -1.07, "Vzz_1e21_V_per_m2": -10.1, "asymmetry": 0, "Vzz_axis": "along c"}}}, "ground_state": {"method": "r²SCAN", "program": "dft", "energy_above_hull_meV_per_atom": 42, "magnetic_order": "none"}, "notes_on_the_results": {"notes": ["The parameters are for atoms at rest. Velocities are for the γ ray of 77.3 keV. The splitting has the sign of eQVzz, for the ground level's tabulated quadrupole moment Q of +547 mb (Stone, IAEA, INDC(NDS)-0833, 2021).", "At Au the isomer shift comes out as +2.34 mm/s.", "By Löwdin's projections in the DFT code, Au's d orbitals hold 9.68 electrons, and dxy + dx²−y² − (dxz + dyz)/2 − dz² is +0.02, with z along the axis of Vzz. These counts move charge from anions to cations, so they compare only between sites with like neighbours, and to about 0.03 electron. A positive imbalance makes Vzz more positive, but uneven p orbitals, which aren't counted, often outweigh it.", "The isomer shift is against a source in Pt, from the density at the nucleus by a straight line that is fitted to the measured shifts of 12 sites. It misses those by nearly a fifth of their range, so the shift isn't given as a value."]}, "run_times": {"this_property": ["r²SCAN single point with electric field gradients (5 atoms, 3,200 k-points): 52 s on 4 vCPUs (Intel Xeon).", "r²SCAN single point with electric field gradients on a coarser k-mesh as a check (5 atoms, 1,600 k-points): 25 s on 4 vCPUs (Intel Xeon).", "r²SCAN single point (5 atoms, 864 k-points): 24 s on 4 vCPUs (AMD EPYC).", "Together these used 6.7 vCPU-minutes."]}}